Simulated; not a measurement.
{"formula": "Au2MnSn", "space_group": "P4/mmm", "property": "Bader charges", "method": {"name": "r²SCAN, with Bader's analysis of the density", "program": "our DFT code", "known_error": "In our tests on over 100 crystals, our DFT code's and VASP's mean charges of an element differed by 0.01 e in the median, and by about 0.3 e at most, in perchlorates, where our DFT code's match a calculation with all the electrons."}, "notes": ["A Bader charge is not an oxidation state: in a salt it's usually smaller, and in an alloy it also counts how the atoms share the space.", "Our own script averages the atoms' charges, and gives any maximum of the density on a bond between two like atoms of a non-metal or metalloid to those atoms.", "Electrons between the atoms, as in an electride, count as an atom's unless the density has a maximum there.", "The values leave out spin–orbit coupling.", "The remaining notes are on the crystal's structure and ground state.", "r²SCAN can give a metal moments that are too large, or that the real one lacks, and can choose the wrong order."], "values": {"mean_charges_e": {"Au": -0.76, "Mn": 1.01, "Sn": 0.5}, "mean_basin_volumes_Å3": {"Au": 22.1, "Mn": 11.8, "Sn": 19.5}}, "structure": {"cell": {"a": 3.501, "c": 6.159}, "sites": [["Au", "2g", 0, 0, 0.2256], ["Mn", "1c", 0.5, 0.5, 0], ["Sn", "1d", 0.5, 0.5, 0.5]], "relaxed_in": "r²SCAN", "starting_structure": "a calculated one from the Alexandria database"}, "ground_state": {"method": "r²SCAN", "program": "our DFT code", "energy_above_hull_meV_per_atom": 98, "magnetic_order": "ferromagnetic"}, "run_times": {"this_property": ["Our DFT code, r²SCAN single point with Bader charges (4 atoms, 2,744 k-points, spin-polarised): 72 s on 4 vCPUs (AMD EPYC)."]}}